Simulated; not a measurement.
{"material": "amorphous Ba₀.₆Si₀.₄O₁.₄ on Ge₇Sn", "family": "amorphous insulators on silicon, germanium and other cubic channels", "design": {"channel": "Ge7Sn", "host": "Ba", "guest": "Si", "share": 0.4, "nitrogen": 0}, "what": "one cell of amorphous Ba₀.₆Si₀.₄O₁.₄", "formula": "Ba25O59Si17", "method": "Quenched from the melt with the learned potential PET-MAD, which also gave the vibrations, and relaxed with its cell in r²SCAN (our DFT code). The gap with vibrations is from one snapshot, so its difference from the gap at rest is noisy. A gap is at Γ. It passes over one filled level for every 20 anions, and up to as many empty ones that are spread over fewer than ten atoms. The optical permittivity is from r²SCAN in VASP.", "check_against_measurements": {"summary": "This method failed its check, against internal photoemission from one group on 12 channels and photoemission from seven groups on silicon. Between channels, a change in the insulator's conduction edge over the channel's valence edge was 0.68 eV off (root mean square), where 0.5 was allowed and predicting no change gives 0.70. A change of insulator was 0.69 eV off for electrons, against 0.64, and 0.87 for holes, against 0.92. Without silica, both were about twice as far off as predicting no change. Against internal photoemission, the conduction edges of insulators other than silica lay 0.5 eV too low on silicon, on average, and 0.5 eV too high on germanium. Barriers for holes were 0.7 eV too high on average, and Al₂O₃'s and HfO₂'s on silicon 0.9 to 2.3 eV too high. Nine of the alloy channels weren't compared, SiGe among them. The channel's gap, which the barrier for electrons subtracts, is unchecked, as are the density, the permittivity and the bonds.", "properties": {}}, "caveats": ["By our own rule, a cell is partly crystallised if its cations' strongest Bragg peak is over half a perfect crystal's. Glassy ones have 0.15 to 0.4 of it, and some lie between.", "The hybrid's gaps of these glasses can miss those of real films by about 2 eV either way. Silica's is 9.9 eV against a measured 8.9 (Afanas'ev and Stesmans, 2000)."], "quench_ps": 13.8, "partly_crystallised": false, "density_g_cm3": 4.371, "optical_permittivity_zz": 2.87, "gap_ev": {"r2scan": 3.618, "hse06": 4.539, "dielectric_dependent_pbe0": 6.114, "dielectric_dependent_pbe0_with_vibrations": 6.058}, "cations": {"Ba": {"anions_around": 6.48, "median_bond_angstrom": 2.754}, "Si": {"anions_around": 4.0, "median_bond_angstrom": 1.629}}, "largest_force_left_ev_angstrom": 0.019, "structure_from_learned_potential": {"lattice_angstrom": [[12.264, 0.0, 0.0], [0.0, 12.264, 0.0], [0.0, 0.0, 12.264]], "sites_fractional": [["O", 0.7781, 0.0594, 0.2903], ["O", 0.1038, 0.8378, 0.6954], ["O", 0.9544, 0.7333, 0.5665], ["O", 0.6886, 0.2484, 0.3195], ["Si", 0.4839, 0.4048, 0.5997], ["O", 0.1625, 0.0215, 0.5991], ["O", 0.9063, 0.2378, 0.3392], ["O", 0.2776, 0.1422, 0.7865], ["O", 0.3141, 0.1978, 0.2333], ["Ba", 0.8282, 0.4303, 0.2977], ["Ba", 0.0913, 0.0449, 0.8057], ["O", 0.322, 0.6548, 0.9747], ["O", 0.439, 0.6839, 0.4621], ["Ba", 0.5743, 0.1576, 0.5164], ["O", 0.652, 0.7944, 0.626], ["O", 0.2104, 0.9111, 0.9607], ["Ba", 0.2232, 0.61, 0.5159], ["O", 0.8212, 0.6953, 0.3969], ["Si", 0.4738, 0.9482, 0.2995], ["O", 0.1482, 0.5643, 0.7221], ["Ba", 0.1671, 0.8731, 0.3315], ["Si", 0.2035, 0.9036, 0.6315], ["Si", 0.9703, 0.8235, 0.6658], ["Ba", 0.51, 0.5846, 0.0703], ["O", 0.441, 0.0321, 0.8645], ["Ba", 0.4554, 0.8648, 0.5639], ["Ba", 0.3383, 0.0768, 0.0647], ["Si", 0.4206, 0.6898, 0.3309], ["O", 0.5447, 0.4706, 0.7065], ["O", 0.7567, 0.4135, 0.7352], ["Si", 0.6123, 0.7365, 0.7393], ["O", 0.4756, 0.2831, 0.6477], ["O", 0.637, 0.4799, 0.9046], ["Si", 0.1244, 0.9122, 0.0607], ["Ba", 0.8097, 0.8347, 0.9345], ["O", 0.9224, 0.9402, 0.6329], ["Ba", 0.6327, 0.611, 0.4857], ["Ba", 0.7758, 0.9026, 0.4742], ["Si", 0.3539, 0.3429, 0.0395], ["Si", 0.712, 0.4078, 0.9982], ["O", 0.0112, 0.1713, 0.971], ["Ba", 0.6596, 0.1234, 0.1154], ["O", 0.4555, 0.2566, 0.0565], ["O", 0.928, 0.7636, 0.7742], ["Si", 0.9355, 0.5227, 0.0212], ["Ba", 0.4163, 0.8277, 0.91], ["Ba", 0.8517, 0.2399, 0.8209], ["Ba", 0.4818, 0.3523, 0.2853], ["O", 0.0295, 0.2305, 0.7118], ["O", 0.1882, 0.141, 0.3972], ["O", 0.5608, 0.9614, 0.3983], ["O", 0.8422, 0.4345, 0.9731], ["O", 0.694, 0.2812, 0.9678], ["O", 0.6289, 0.7972, 0.8546], ["O", 0.0059, 0.9529, 0.9988], ["O", 0.5131, 0.6118, 0.2759], ["O", 0.1045, 0.7922, 0.1135], ["O", 0.9227, 0.531, 0.4907], ["O", 0.1561, 0.0016, 0.1522], ["O", 0.4361, 0.8192, 0.2891], ["Ba", 0.111, 0.7028, 0.8835], ["Ba", 0.2032, 0.5811, 0.1333], ["O", 0.364, 0.388, 0.9129], ["O", 0.3554, 0.0082, 0.3392], ["Si", 0.6606, 0.4924, 0.7708], ["O", 0.5057, 0.9969, 0.1818], ["O", 0.3971, 0.2057, 0.4258], ["Si", 0.3121, 0.1385, 0.3494], ["Si", 0.3641, 0.0453, 0.7582], ["O", 0.9513, 0.9336, 0.3149], ["O", 0.3683, 0.4422, 0.1277], ["Si", 0.9387, 0.0708, 0.015], ["O", 0.6755, 0.4459, 0.1179], ["O", 0.4813, 0.7137, 0.7314], ["O", 0.2469, 0.8258, 0.5364], ["O", 0.4302, 0.0646, 0.6469], ["O", 0.2947, 0.6598, 0.3026], ["O", 0.2333, 0.2871, 0.046], ["O", 0.0462, 0.5003, 0.9519], ["Ba", 0.1455, 0.3366, 0.8639], ["Ba", 0.9378, 0.5447, 0.7032], ["O", 0.0417, 0.6801, 0.377], ["O", 0.7859, 0.1316, 0.4866], ["Si", 0.8714, 0.9862, 0.2261], ["O", 0.8971, 0.6477, 0.0005], ["Ba", 0.9187, 0.7259, 0.2017], ["O", 0.8251, 0.0605, 0.9508], ["Ba", 0.5118, 0.2503, 0.8498], ["Ba", 0.1004, 0.212, 0.1987], ["Si", 0.7914, 0.1754, 0.3615], ["Ba", 0.3493, 0.5533, 0.7855], ["O", 0.2964, 0.9236, 0.7325], ["O", 0.5594, 0.4139, 0.4922], ["O", 0.8087, 0.9014, 0.1491], ["O", 0.3615, 0.4524, 0.587], ["Ba", 0.272, 0.2324, 0.5927], ["O", 0.9551, 0.5031, 0.1515], ["O", 0.6871, 0.6198, 0.7408], ["Si", 0.9366, 0.657, 0.4535], ["Ba", 0.0009, 0.1329, 0.5249], ["O", 0.9241, 0.0839, 0.1475]]}, "structure_after_r2scan": {"lattice_angstrom": [[12.175, -0.031, -0.293], [-0.031, 12.376, -0.052], [-0.293, -0.052, 12.247]], "sites_fractional": [["O", 0.7766, 0.0602, 0.2831], ["O", 0.1076, 0.8405, 0.6975], ["O", 0.9493, 0.7393, 0.5663], ["O", 0.6835, 0.2466, 0.3148], ["Si", 0.4771, 0.4046, 0.5976], ["O", 0.1682, 0.0206, 0.6006], ["O", 0.9039, 0.2372, 0.3371], ["O", 0.2908, 0.1395, 0.7916], ["O", 0.3118, 0.2, 0.2335], ["Ba", 0.8316, 0.4288, 0.2936], ["Ba", 0.0981, 0.0488, 0.8085], ["O", 0.3249, 0.6543, 0.9733], ["O", 0.444, 0.6843, 0.463], ["Ba", 0.5781, 0.16, 0.5215], ["O", 0.6523, 0.79, 0.6315], ["O", 0.2099, 0.9097, 0.9641], ["Ba", 0.2215, 0.614, 0.5125], ["O", 0.8142, 0.7086, 0.3899], ["Si", 0.4742, 0.9495, 0.2999], ["O", 0.1427, 0.5635, 0.7246], ["Ba", 0.1705, 0.8813, 0.3322], ["Si", 0.2076, 0.9031, 0.6356], ["Si", 0.9716, 0.8272, 0.6669], ["Ba", 0.5103, 0.5721, 0.0694], ["O", 0.4533, 0.0285, 0.8771], ["Ba", 0.4588, 0.8662, 0.5642], ["Ba", 0.3371, 0.079, 0.0628], ["Si", 0.4174, 0.6929, 0.3322], ["O", 0.5394, 0.4718, 0.7056], ["O", 0.7538, 0.4125, 0.7329], ["Si", 0.6104, 0.7323, 0.7416], ["O", 0.4749, 0.2841, 0.6467], ["O", 0.6399, 0.4758, 0.903], ["Si", 0.1236, 0.9142, 0.0608], ["Ba", 0.8145, 0.8329, 0.9315], ["O", 0.9244, 0.9438, 0.6346], ["Ba", 0.6372, 0.6075, 0.4892], ["Ba", 0.7718, 0.904, 0.4698], ["Si", 0.3529, 0.3407, 0.0379], ["Si", 0.7207, 0.4067, 0.9961], ["O", 0.0052, 0.1695, 0.9697], ["Ba", 0.6561, 0.119, 0.1041], ["O", 0.4576, 0.2583, 0.0591], ["O", 0.9323, 0.7672, 0.7739], ["Si", 0.942, 0.5234, 0.0225], ["Ba", 0.4232, 0.8258, 0.9178], ["Ba", 0.8486, 0.236, 0.8148], ["Ba", 0.4799, 0.3447, 0.2881], ["O", 0.0296, 0.2259, 0.7128], ["O", 0.1869, 0.1348, 0.3912], ["O", 0.5626, 0.9665, 0.402], ["O", 0.8503, 0.4329, 0.97], ["O", 0.7003, 0.2808, 0.9668], ["O", 0.6282, 0.7902, 0.8598], ["O", 0.0046, 0.9545, 0.994], ["O", 0.5026, 0.6152, 0.2707], ["O", 0.1034, 0.797, 0.115], ["O", 0.89, 0.5411, 0.4964], ["O", 0.1567, 0.0058, 0.1512], ["O", 0.4338, 0.822, 0.2947], ["Ba", 0.1152, 0.706, 0.8861], ["Ba", 0.2063, 0.5829, 0.1329], ["O", 0.3654, 0.3918, 0.9149], ["O", 0.3558, 0.0099, 0.3343], ["Si", 0.6592, 0.4906, 0.7702], ["O", 0.505, 0.9931, 0.1818], ["O", 0.3961, 0.2022, 0.4297], ["Si", 0.3107, 0.1373, 0.3473], ["Si", 0.3765, 0.0425, 0.7665], ["O", 0.9543, 0.9408, 0.3179], ["O", 0.362, 0.4373, 0.13], ["Si", 0.9341, 0.0689, 0.0107], ["O", 0.6895, 0.4475, 0.1153], ["O", 0.4781, 0.7119, 0.729], ["O", 0.2478, 0.8255, 0.5411], ["O", 0.4447, 0.0633, 0.6596], ["O", 0.2869, 0.6685, 0.308], ["O", 0.2341, 0.2793, 0.0344], ["O", 0.0543, 0.5048, 0.9583], ["Ba", 0.1427, 0.3479, 0.8558], ["Ba", 0.9288, 0.5524, 0.7071], ["O", 0.0325, 0.666, 0.3854], ["O", 0.7863, 0.1311, 0.4816], ["Si", 0.8716, 0.9876, 0.2243], ["O", 0.8995, 0.6455, 0.9996], ["Ba", 0.9209, 0.7256, 0.2024], ["O", 0.818, 0.0568, 0.9443], ["Ba", 0.5097, 0.254, 0.8505], ["Ba", 0.0982, 0.2138, 0.1899], ["Si", 0.7885, 0.175, 0.3569], ["Ba", 0.3482, 0.5543, 0.7832], ["O", 0.3053, 0.9238, 0.7372], ["O", 0.5507, 0.4144, 0.4922], ["O", 0.8105, 0.8992, 0.1466], ["O", 0.3521, 0.4479, 0.5843], ["Ba", 0.2738, 0.2234, 0.594], ["O", 0.9637, 0.5044, 0.1536], ["O", 0.6865, 0.6171, 0.7443], ["Si", 0.9235, 0.6607, 0.4555], ["Ba", 0.0016, 0.1258, 0.5196], ["O", 0.9222, 0.0821, 0.1436]]}, "run_times": ["r²SCAN and HSE06 on the channel's crystal in our DFT code (8 atoms): 55 s on 16 vCPUs (Intel Xeon).", "melt, quench and vibrations of the glass with PET-MAD, 6 runs (101 atoms): 2,441 to 2,555 s each on 4 vCPUs (AMD EPYC).", "r²SCAN relaxation of the glass in our DFT code, 6 runs (101 atoms): 226 to 687 s each on 16 vCPUs (AMD EPYC, Intel Xeon).", "levels of the glass in our DFT code, once with HSE06 and twice with dielectric-dependent PBE0, 6 runs (101 atoms): 217 to 261 s each on 16 vCPUs (AMD EPYC).", "melt and quench of the insulator on the channel with PET-MAD, 10 runs (236 atoms): 516 to 1,487 s each on 16 vCPUs (AMD EPYC, Intel Xeon).", "r²SCAN relaxation of the stack in our DFT code, 10 runs (236 atoms): 444 to 977 s each on 16 vCPUs (AMD EPYC, Intel Xeon)."]}